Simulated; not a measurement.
{"formula": "RbOsIrP2", "space_group": "I-4m2", "property": "plasma frequency and Fermi velocity", "method": {"name": "r²SCAN", "program": "The DFT code and BoltzTraP2 26.3.1", "known_error": "In our tests on 28 metals, its plasma frequencies missed the measured ones by 13% in the median and were mostly too high, most of all in the magnets Fe and FeSn, at 1.7 and 2.6 times the measured."}, "notes": ["BoltzTraP2 interpolated the bands from 525 irreducible k-points. The sums over the Fermi surface are at 300 K, without spin–orbit coupling. The plasma frequency is Drude's, unscreened. All electrons are taken to have one mean free path λ, which isn't calculated. Correlations that make electrons heavier are left out."], "values": {"plasma_frequency_eV": 2.89, "rms_fermi_velocity_1e5_m_per_s": 5.26, "resistivity_times_mean_free_path_1e-16_ohm_m2": 33.1, "lowest_plasma_frequency_eV": 0.77, "highest_plasma_frequency_eV": 3.5, "resistivity_times_mean_free_path_along_best_axis_1e-16_ohm_m2": 23.0, "resistivity_times_mean_free_path_along_worst_axis_1e-16_ohm_m2": 268}, "structure": {"cell": {"a": 3.973, "c": 13.63}, "sites": [["Rb", "2a", 0, 0, 0], ["Os", "2c", 0, 0.5, 0.25], ["Ir", "2d", 0, 0.5, 0.75], ["P", "4e", 0, 0, 0.3398]], "relaxed_in": "r²SCAN", "starting_structure": "a calculated one from the Open Quantum Materials Database"}, "ground_state": {"method": "r²SCAN", "program": "dft", "energy_above_hull_meV_per_atom": 0, "magnetic_order": "none"}, "notes_on_the_results": {"notes": ["The plasma frequency is 3.50 eV in the ab plane and 0.77 along c, with a root mean square of 2.89. On their own k-mesh, these sums have 0.25 states per eV and atom at the Fermi level.", "The resistivity times λ is 23.0 × 10⁻¹⁶ Ω m² in the ab plane and 268 along c, with a harmonic mean of 33.1."]}, "run_times": {"this_property": ["r²SCAN single point with band energies, 4 runs (5 atoms, 400 k-points): from 24 s (bands at 87 k-points) to 83 s (bands at 320 k-points) on 4 vCPUs (Intel Xeon), summing to 3.0 min.", "r²SCAN single point with band energies (5 atoms, 400 k-points, bands at 525 k-points): 8 s on 16 vCPUs (Intel Xeon).", "BoltzTraP2, band interpolation and Boltzmann transport, 3 runs (5 atoms, 6 bands): from 4 s (180 irreducible k-points) to 7 s (525 irreducible k-points) on 4 vCPUs (AMD EPYC), summing to 16 s.", "Together these used 15 vCPU-minutes."]}}